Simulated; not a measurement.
{"formula": "HfNiSn", "space_group": "F-43m", "property": "point defect", "of": {"defect": "N on Sn's site"}, "method": {"name": "HSE06 supercell at one k-point, with the atoms held where r²SCAN left them after a search in PBEsol, and corrected for its size", "program": "VASP 6.6.1, with our DFT code for the band gap and the permittivities, our DFT code for the step to the valence-band top, and pydefect 0.10.1 for the correction", "known_error": "Twenty donors' levels were 0.13 eV from measured ones on average, but the eight deeper than 0.1 eV were 0.3 off and the worst 1.2. Any check of this hybrid's levels against measurement, here or in the notes, used r²SCAN's step from the supercell's highest filled level to the valence-band top. None was repeated with the hybrid's own step, which is used here. That step is calculated in our DFT code, and is taken to be the same in VASP."}, "notes": ["Only the nearest neighbours are listed, so longer bonds may be left out.", "The remaining notes are on the crystal's structure and ground state.", "In an intermetallic compound, boride, carbide or silicide of a transition metal, the gap in r²SCAN can be too wide as well as too narrow."], "caution": "Some of these results are doubtful; see the notes after them.", "structure": {"cell": {"a": 6.077}, "sites": [["Hf", "4a", 0, 0, 0], ["Ni", "4c", 0.25, 0.25, 0.25], ["Sn", "4b", 0.5, 0.5, 0.5]], "relaxed_in": "r²SCAN", "starting_structure": "a calculated one from the Materials Project"}, "values": {"host_band_gap_eV": 0.46, "stable_charges": [1, 0, -1], "transition_levels": [{"charges": "+1/0", "above_valence_band_eV": 0.04, "below_conduction_band_eV": 0.42}, {"charges": "0/-1", "above_valence_band_eV": 0.17, "below_conduction_band_eV": 0.29}]}, "ground_state": {"method": "r²SCAN", "program": "our DFT code", "energy_above_hull_meV_per_atom": 0, "magnetic_order": "none"}, "notes_on_the_results": {"notes": ["Charges from +1 to −3 were calculated, in a supercell of 48 atoms whose images lie 10.5 Å apart. There, at one mean-value k-point, away from Γ, VASP relaxed 20 defect structures with PBEsol, and then, with r²SCAN, the best at each charge that the defect held. A relaxation stops, often at its first step in the second functional, once it is predicted to gain under 4 meV more in the first or 8 meV in the second, and that gain is counted. One that runs out of steps may have up to 50 meV left. The size correction (after Kumagai and Oba) uses a static permittivity of 23.", "VASP then ran HSE06 on four of the defect's structures and on the perfect cell, with the atoms held. Those are the states that were stable in r²SCAN or might become so, and the hybrid hasn't tested any other charge. The valence-band top is the perfect cell's highest level, moved by HSE06's own step from its k-point to the true top, and the gap of 0.5 eV is HSE06's by our DFT code. These values leave out spin–orbit coupling, which narrows the ground state's gap by 0.07 eV. The step from the perfect cell's highest filled level to the valence-band top is 0.33 eV, by two HSE06 runs in our DFT code on r²SCAN's structures: the perfect supercell at its one k-point, and the crystal's own cell on a k-mesh. Having only one k-point shifts that level, usually downwards through the exact exchange, and counting the step from it cancels that error.", "As the Fermi level rises through the gap, the defect's charge goes from +1 to 0, then −1. (+1/0) lies 0.04 eV above the valence-band top and 0.42 eV below the conduction-band bottom. (0/−1) lies 0.17 eV above the valence-band top and 0.29 eV below the conduction-band bottom.", "Counting from the valence-band top, the study from r²SCAN's energies, in the same gap, has (+1/0) at 0.03 eV; (0/−1) at 0.21 eV.", "At a charge of +1, it has 3 Hf at 2.18 to 2.26 Å and 3 Ni at 2.57 to 2.67 Å, where Sn had 4 Ni at 2.63 Å and 6 Hf at 3.04 Å (of which 3 Hf are now 3.86 to 3.92 Å away and 1 Ni is now 3.88 Å away), and lies 1.2 Å off the site. At a charge of 0, with one unpaired electron and 57% of the atoms' spin on four Hf and one N, it has 1 Ni at 2.01 Å and 3 Hf at 2.09 to 2.18 Å, where Sn had 4 Ni at 2.63 Å and 6 Hf at 3.04 Å (of which 3 Hf are now 3.62 to 4.11 Å away and 3 Ni are now 2.98 to 3.97 Å away), and lies 1.3 Å off the site, and one Hf atom has moved 0.9 Å towards the defect's site. At a charge of −1, it has 1 Ni at 1.96 Å and 3 Hf at 2.03 to 2.16 Å, where Sn had 4 Ni at 2.63 Å and 6 Hf at 3.04 Å (of which 3 Hf are now 3.59 to 4.17 Å away and 3 Ni are now 3.05 to 4.00 Å away), and lies 1.4 Å off the site, and one Hf atom has moved 1.1 Å towards the defect's site.", "The charge 0 is stable by only 0.07 eV, which is within this method's error, so it may not be stable at all. The level (+1/0) lies so near the valence-band top that the charge +1 may not be stable.", "The remaining notes are on the crystal's structure and ground state.", "Learned potentials relaxed some other structures of this formula and put them higher, and DFT didn't calculate them, so one may still be lower."]}, "run_times": {"this_property": ["Our DFT code, r²SCAN single point (3 atoms, 6×6×6 k-mesh): 5 s on 4 vCPUs (AMD EPYC).", "Our DFT code, HSE06 single point with band energies (3 atoms, 7×7×7 k-mesh, bands at 2 k-points): 20 s on 16 vCPUs (AMD EPYC).", "Our DFT code, r²SCAN single point with band energies (3 atoms, 7×7×7 k-mesh, bands at 4 k-points): 5 s on 4 vCPUs (AMD EPYC).", "Our DFT code, r²SCAN DFPT Γ-point phonons, permittivity and Born charges with their ground state (3 atoms, 7×7×7 k-mesh, further k-points of its own for the field's response): 38 s on 4 vCPUs (Intel Xeon Platinum 8259CL).", "pydefect, finite-size charge corrections, 24 runs: 2 s each on 4 vCPUs (AMD EPYC), summing to 48 s.", "Our DFT code, HSE06 single point of the perfect supercell for the step to the valence-band top (48 atoms, 1 k-point): 30 s on 16 vCPUs (Intel Xeon).", "Our DFT code, HSE06 single point with band edges for the step to the valence-band top (3 atoms, 392 k-points): 18 s on 16 vCPUs (Intel Xeon).", "Its runs, timed or not, include those on the perfect crystal, and the semilocal search for the defect's structures."]}}